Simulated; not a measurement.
{"formula": "La2MgSiO6", "space_group": "R-3", "property": "elastic stiffness", "method": {"name": "r²SCAN, from the stresses under small strains with the atoms relaxed, at 0 K", "program": "dft", "known_error": "In our tests of r²SCAN on semiconductors and insulators without moments, the bulk modulus was typically 6% from the measured one (167 crystals), and the shear modulus 4%, mostly too high (57)."}, "notes": ["The remaining notes are on the crystal's structure and ground state.", "The gap in r²SCAN is typically 20 to 30% too narrow, by our tests."], "caution": "Some of these results are doubtful; see the notes after them.", "structure": {"cell": {"a": 5.399, "c": 13.144}, "sites": [["La", "6c", 0, 0, 0.2502], ["Mg", "3a", 0, 0, 0], ["Si", "3b", 0, 0, 0.5], ["O", "18f", 0.0219, 0.4745, 0.2452]], "relaxed_in": "r²SCAN", "starting_structure": "a calculated one from the Alexandria database"}, "values": {"bulk_modulus_GPa": null, "shear_modulus_GPa": null, "young_modulus_GPa": null, "poisson_ratio": null, "elastically_stable": null, "elastic_constants_GPa": null, "density_g_per_cm3": 6.4}, "ground_state": {"method": "r²SCAN", "program": "dft", "energy_above_hull_meV_per_atom": 38, "magnetic_order": "none"}, "notes_on_the_results": {"notes": ["A strain of about 1% moves atoms by up to 0.37 Å, too far for the stresses to be taken as linear in it, so there are no reliable elastic constants. The crystal is very soft along that motion, or unstable. Atoms of the site O move furthest, one of them roughly along a, under the strain ε₃ = +1%, ε₄ = +1.5% (x along a and y in the plane of a and b).", "A linear fit to the stresses all the same gives, in GPa, C₁₁ = 284, C₁₂ = 124, C₁₃ = 134, C₃₃ = 290, C₄₄ = 87.9, C₁₄ = 2.3, C₁₅ = 0.0 (atoms relaxed under strains of about 1%, x along a and y in the plane of a and b). Hill's mean of those gives a bulk modulus of 182 GPa and a shear modulus of 81.9 GPa. These numbers may be far off, and don't count as results."]}, "run_times": {"this_property": ["r²SCAN relaxation in a fixed cell for the elastic constants, 4 runs (10 atoms, 162 k-points): from 14 s (5 steps) to 21 s (11 steps) on 16 vCPUs (AMD EPYC), summing to 72 s."]}}